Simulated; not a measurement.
{"formula": "Mg4Cu2Ga3", "space_group": "C2/m", "property": "optical response and colour of a metal", "method": {"name": "r²SCAN", "program": "dft", "known_error": "In our tests on 21 metals, its reflectance near 633 nm missed the measured one by 4 percentage points in the median, but by 19 to 28 in copper, TiN and AuAl₂, and in an earlier test by 38 in VN."}, "notes": ["The spectrum is that of independent particles, without local fields or spin–orbit coupling. The free electrons' damping isn't calculated, but taken as 0.1 eV. The transitions between bands are smeared by 0.1 eV, and their lifetimes, which would smooth peaks and dips, are left out.", "A reflectance is a flat surface's at normal incidence, and the colour is that of its mirror reflection in daylight. They and ε are means over polarisations. The film is free-standing and has that mean ε, and the sunlight is AM1.5G. The sphere is far smaller than the wavelength, and a value for a range is a mean over photon energy. The dip is the lowest clear local minimum from 390 to 750 nm, and its place is only rough.", "r²SCAN puts the filled d bands of Cu too high, so any transitions from them begin too low, in a true metal by some tenths of an eV.", "The lowest plasmon is taken as the first energy at which ε₁ rises through zero with an ε₂ under 2, or under 5 if that zero is sharp. The strongest peak of energy loss can lie far higher. Over 8 eV ε₁ often grazes zero, so the plasmon can be many eV wide, and another zero could have counted. Its energy hasn't been tested against measurement."], "values": {"unscreened_plasma_energy_of_free_electrons_eV": 5.85, "least_unscreened_plasma_energy_over_polarisations_eV": 5.14, "polarisation_of_plasmon_and_onset": "in the direction in which the crystal conducts best", "lowest_plasmon_eV": 13.44, "interband_onset_eV": null, "reflectance_percent": {"450 nm": 70, "550 nm": 68, "633 nm": 65, "650 nm": 66}, "permittivity_at_633_nm": {"ε1": -10, "ε2": 24}, "dip_in_reflectance": {"wavelength_nm": 630, "reflectance_percent": 65}, "interband_ε2": {"0.5 eV": 83, "0.75 eV": 57, "1 eV": 48, "1.25 eV": 43, "1.5 eV": 29, "2 eV": 24, "3 eV": 14, "5 eV": 3.4}, "plasmonic_quality_−ε1/ε2_at_633_nm": 0.42, "colour_CIELAB": {"L*": 85, "a*": 0, "b*": -2, "C*": 2}, "sunlight_absorbed_by_an_opaque_piece_percent": 28, "daylight_through_a_10_nm_film_percent": 16, "width_of_hyperbolic_range_eV": 0.0, "absorption_of_a_small_sphere_in_water_um2_per_um3": {"400 to 700 nm": 11, "700 to 1350 nm": 3.4}, "mean_interband_ε2_from_800_to_2500_nm": 49}, "structure": {"cell": {"a": 13.715, "b": 4.193, "c": 5.46, "beta": 93.8}, "sites": [["Mg", "4i", 0.2197, 0, 0.1829], ["Mg", "4i", 0.41, 0, 0.6292], ["Cu", "4i", 0.4138, 0, 0.1195], ["Ga", "2a", 0, 0, 0], ["Ga", "4i", 0.1456, 0, 0.6784]], "relaxed_in": "r²SCAN", "starting_structure": "a calculated one from the Alexandria database"}, "ground_state": {"method": "r²SCAN", "program": "dft", "energy_above_hull_meV_per_atom": 78, "magnetic_order": "none"}, "notes_on_the_results": {"notes": ["The free electrons' plasma energy is 5.85 eV (6.5 along b, 5.8 at 24° from c and 5.1 at 20° from a). The plasmon is given for light polarised in the direction in which the crystal conducts best. With the transitions between bands, the lowest plasmon lies at 13.44 eV, where that polarisation's ε₁ rises through zero and ε₂, with the free electrons' part, is 0.28.", "For light polarised in the direction in which the crystal conducts best, the ε₂ of the transitions between bands is already over 1 at 0.3 eV, the lowest energy that is looked at, so no onset is given. A clear window, in which it stays under 1 just above the plasmon, is looked for only where the plasmon lies under 5 eV.", "At 633 nm, by axis, ε is −14 + 26i at 7° from c, −13 + 24i nearly perpendicular to the bc plane and −3.8 + 21i along b. Depending on the polarisation, the reflectance runs from 58 to 69%, a contrast of 11 points.", "The absorption of a small sphere of it in water has no strong, clear peak between 0.5 and 5 eV, but rises to 117 μm² per μm³ by 5 eV. The sphere's plasmon needs ε₁ near −3.5 and a small ε₂."]}, "run_times": {"this_property": ["r²SCAN single point with independent-particle optics (9 atoms, 384 k-points, 107 bands, k·p interpolation between the k-points): 2.3 min on 4 vCPUs (Intel Xeon)."]}}